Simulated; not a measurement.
{"formula": "LaVSi3", "space_group": "P6_3/mmc", "property": "plasma frequency and Fermi velocity", "method": {"name": "r²SCAN", "program": "The DFT code and BoltzTraP2 26.3.1", "known_error": "In our tests on 28 metals, its plasma frequencies missed the measured ones by 13% in the median and were mostly too high, most of all in the magnets Fe and FeSn, at 1.7 and 2.6 times the measured."}, "notes": ["BoltzTraP2 interpolated the bands from 1064 irreducible k-points. The sums over the Fermi surface are at 300 K, without spin–orbit coupling. The plasma frequency is Drude's, unscreened. All electrons are taken to have one mean free path λ, which isn't calculated. Correlations that make electrons heavier are left out.", "These are the figures of the magnetic order that is given, and can change much with that order."], "caution": "Some of these results are doubtful; see the notes after them.", "structure": {"cell": {"a": 6.089, "c": 5.701}, "sites": [["La", "2c", "1/3", "2/3", 0.25], ["V", "2a", 0, 0, 0], ["Si", "6h", 0.7998, 0.5996, 0.25]], "relaxed_in": "r²SCAN", "starting_structure": "a calculated one from the Alexandria database"}, "values": {"plasma_frequency_eV": 1.06, "rms_fermi_velocity_1e5_m_per_s": 2.53, "resistivity_times_mean_free_path_1e-16_ohm_m2": 115, "lowest_plasma_frequency_eV": 0.9, "highest_plasma_frequency_eV": 1.13, "resistivity_times_mean_free_path_along_best_axis_1e-16_ohm_m2": 104, "resistivity_times_mean_free_path_along_worst_axis_1e-16_ohm_m2": 148}, "ground_state": {"method": "r²SCAN", "program": "dft", "energy_above_hull_meV_per_atom": 29, "magnetic_order": "antiferromagnetic"}, "notes_on_the_results": {"notes": ["The plasma frequency is 1.13 eV in the ab plane and 0.90 along c, with a root mean square of 1.06. On their own k-mesh, these sums have 0.12 states per eV and atom at the Fermi level.", "The resistivity times λ is 104 × 10⁻¹⁶ Ω m² in the ab plane and 148 along c, with a harmonic mean of 115.", "In this method it has few carriers, whose number rests on a slight overlap of the bands, so these figures are only rough.", "The remaining notes are on the crystal's structure and ground state.", "Only some starts reach its moments, and DFT often gives such a metal moments that the real one lacks, so this one's may not be real."]}, "run_times": {"this_property": ["r²SCAN single point with band energies, 7 runs (10 atoms, 576 k-points, spin-polarised): from 13 s (bands at 65 k-points) to 42 s (bands at 1,064 k-points) on 16 vCPUs (AMD EPYC), summing to 2.5 min.", "BoltzTraP2, band interpolation and Boltzmann transport, 4 runs (10 atoms, 12 bands): from 3 s (162 irreducible k-points) to 10 s (1,064 irreducible k-points) on 4 vCPUs (AMD EPYC), summing to 23 s.", "Together these used 42 vCPU-minutes."]}}